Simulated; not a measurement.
{"series": "Loss of a proton from Ba(II) with 1 × citrate, at a net charge of q", "what_changes": "the net charge q, by protons", "about": "These values are gathered from the members' own records, and the series may have further members that aren't given here. A pair of members is compared in the methods that have both. The methods disagree on it if two put it in opposite orders, each by more than any stated margin, and it's otherwise too close to tell if one is within that margin. Signs are counted likewise. A percentage is null where the mean size is within the margin. Agreement between methods doesn't show that they're right.", "quantities": [{"quantity": "pKa, with no outer waters", "methods_and_checks": ["Single points in def2-TZVPD and SMD water, with any CCSD(T) in a local approximation (DLPNO) and near its basis limit, on B3LYP-D4's structures and vibrations of the lowest forms that a learned potential proposed, at 25 °C. Each species' form was chosen by ωB97M-V, allowing for outer waters, and so needn't be its lowest without them, or in another method. Against 184 pKa values of complexes and oxoacids that were measured, or follow from measured constants, ωB97M-V's values with no outer waters were 3.7 powers of ten off on average (61% of their mean size), with a mean error of −1.6. The other methods' average misses were: PBE0-D3(BJ) 3.7, r²SCAN-D4 3.6, LC-ωPBE-D3(BJ) 3.8, CCSD(T) 4.3 (on 98). Between like-charged cases that differ only in the ion or the ligand, the 1583 changes were off by 91% of their measured mean size, and 87% of the 1256 of a power of ten or more had the right sign. Within one oxidation state, the 564 changes were off by 118% of their measured mean size, and 85% of the 363 of a power of ten or more had the right sign. The check of ωB97M-V, whose marks were 2 powers of ten, 50% and 85%, was missed. "], "members": [{"member": "q = 0", "note": "[Ba(C₆H₆O₇)(H₂O)₈] ⇌ [Ba(C₆H₅O₇)(H₂O)₅]⁻ + 3 H₂O + H⁺.", "ωB97M-V": 0.7, "PBE0-D3(BJ)": 2.9, "r²SCAN-D4": 3.3, "LC-ωPBE-D3(BJ)": 1.2}, {"member": "q = −1", "note": "[Ba(C₆H₅O₇)(H₂O)₅]⁻ + 2 H₂O ⇌ [Ba(C₆H₅O₇)(OH)(H₂O)₆]²⁻ + H⁺.", "ωB97M-V": 20.3, "PBE0-D3(BJ)": 21.3, "r²SCAN-D4": 18.4, "LC-ωPBE-D3(BJ)": 23.7}], "agreement": {"margin": 0.5, "all methods": {"on_each_member's_sign": {"agree": 2, "disagree": 0}, "on_each_pair's_order": {"agree": 1, "disagree": 0}}, "PBE0-D3(BJ) against ωB97M-V": {"on_each_member's_sign": {"agree": 2, "disagree": 0}, "on_each_pair's_order": {"agree": 1, "disagree": 0}, "mean_difference": 1.6, "mean_absolute_difference_as_percent_of_the_mean_size": 15.2, "mean_absolute_difference_in_changes_between_members_as_percent_of_their_mean_size": 6.1}, "r²SCAN-D4 against ωB97M-V": {"on_each_member's_sign": {"agree": 2, "disagree": 0}, "on_each_pair's_order": {"agree": 1, "disagree": 0}, "mean_difference": 0.35, "mean_absolute_difference_as_percent_of_the_mean_size": 21.4, "mean_absolute_difference_in_changes_between_members_as_percent_of_their_mean_size": 23.0}, "LC-ωPBE-D3(BJ) against ωB97M-V": {"on_each_member's_sign": {"agree": 2, "disagree": 0}, "on_each_pair's_order": {"agree": 1, "disagree": 0}, "mean_difference": 1.95, "mean_absolute_difference_as_percent_of_the_mean_size": 18.6, "mean_absolute_difference_in_changes_between_members_as_percent_of_their_mean_size": 14.8}}}]}